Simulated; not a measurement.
{"film": "W", "face": "W(110)", "precursor": "WOF4", "co_reactants": ["CH3CH(CH3)OH"], "about": "A calculated cycle of thermal atomic layer deposition (ALD), in growth on one face of the film itself, so it says nothing of nucleation on another material. Its values are calculated, and use a measurement only where they say so. The precursor and the process may never have been tried, and volatility wasn't calculated. * marks an adsorbed species, (g) a gas and (s) a solid. Formulas show which atoms are joined, and no multiple bonds.", "caveat": "In rev-vdW-DF2's tests of this slab with Cl, CO and an adatom, a finer k-mesh than the energies' moved an energy of adsorption by up to 0.04 eV (2.1%), a wider cell (where the site was the same) by 0.010 eV (0.5%), and more held layers by 0.02 eV (0.8%), where the percentages are of those energies' mean size.", "series": ["Thermal ALD on W(110) with CH3CH(CH3)OH, in which the metal's precursor changes", "Thermal ALD on W(110) from WOF4, in which the co-reactant changes", "Thermal ALD from WOF4 and CH3CH(CH3)OH, in which the film or its face changes"], "conditions": "WOF4 at 10 Pa for 2 s, then CH3CH(CH3)OH at 100 Pa for 10 s, each followed by 5 s in vacuum.", "method": {"slab": "The slab was cut from the crystal at rev-vdW-DF2's lattice (a = 3.172 Å), and is 6.7 Å thick, with its lowest 50% of atoms held.", "dft": "Plane-wave PAW DFT in our DFT code. Each adsorbed fragment and each step was calculated alone on a slab about 11 to 14 Å wide. Learned potentials proposed poses and paths, and rev-vdW-DF2 gave the structures and the adsorbates' harmonic vibrations. r²SCAN+rVV10, optB88-vdW and RPBE are single points on those. optB88-vdW is close kin to rev-vdW-DF2, so their agreement shows little. RPBE has no dispersion, and can leave a molecule unbound on those structures, which acts as a false barrier to its landing, so its kinetics means little for bulky precursors.", "network": "The steps were listed by rule: the loss of each ligand, the scissions of small fragments, chosen transfers of H and of ligands, and the ways to volatile products. A step outside that list may be faster. A metal complex or silane that any of our cycles doses is taken only in the pose in which it lands, even where a step makes it on the face. Some have a form that is lower by 0.2 to about 2 eV, so such a step can be far too slow. A larger ligand breaks down only by the one or two routes that a rough search with the learned potential PET-MAD found easiest, and takes H in one order. That choice matters: for one Ru precursor, adding other cycles' carbon fragments cut the growth 7 to 600 times, and the precursor's own deposition thousands of times.", "rates": "Harmonic transition-state theory, on the adsorbates' own modes less a saddle's lowest, with those under 50 cm⁻¹ raised to that, and ideal gases with their full entropy. There's no tunnelling, and equivalent paths count once. Diffusion and a molecule's landing in its adsorbed state are assumed to have no barrier. An atom joins or leaves a solid, with no barrier, as a bare adatom. On a flat face a lone one usually lies well above the solid, so the last ligand may leave more easily at a real step or island. A metal atom can also do so with one of the face's O, as at a kink, and in a further run with one halogen. Either can give etching, which may or may not be real. Where DFT's layers of a compound film's own elements, or of Al or Zn, gather into islands, atoms also pass straight between those and the solids, which can speed etching as well as growth, though a step's values are a lone adatom's. Other atoms first have to leave theirs.", "simulation": "Our own mean-field rate equations, with 15 sites a nm² and nothing fitted to measurements, ran from the clean face for up to 100 cycles. Residues can go on building up for thousands, so even a growth that isn't marked as still changing may later fall, or stop. By-products never return, one with a metal, Si or B but no C or H leaves no faster than its vapour pressure in that functional allows (where it isn't also a reactant, and the calculated solids and 100 Pa of O2 can make it up; RPBE's is often many powers of ten above the others', and can give false etching), and the face keeps its structure. In a cycle, residues stay on top and block the face, and a solid that their chemical potentials favour is only noted. The precursor was also run by itself, on the steps that all its cycles on this face share, and once more with its metal's carbides, nitrides, oxides and phosphides free to grow and one atomic layer of the film within reach. Any carbon of its own can also become graphite, with no barrier, in a third such run, and in no other. In those three its own O, and its N except on a nitride, are crowded as its other fragments are. No other solid has a surface of its own, so the model can miss the growth of an oxide that ends a real window. The cycles ended sooner only where they repeated exactly, or were very slow to integrate. Any others are marked as still changing if their deposit varied by over 5% plus 0.005 atoms a nm² in the last 30, unless they swing. A swing's mean can depend on the time steps. Bare foreign adatoms that are under 1e-20 a site name no solid, unless the face also holds islands of them, or bare carbon chains.", "crowding": "A fragment's binding weakens as in DFT's layers of it, or of one with the same two or more atoms other than H, and steeply beyond the densest, which a small cell can make too sharp for a large ligand. Any other, and NH3, is raised by the layer's spreading pressure times its van der Waals footprint, and if it's volatile by at most its binding. Any attraction in DFT's layers is left out, unless single atoms gather into islands. A gas with a calculated vapour pressure counts as volatile above 1e-4 Pa, a sharp switch that can itself start or stop the growth. Only this cycle's own layers lend their curves, so another cycle on this face may crowd the same fragment differently. A molecule that may lie on top of the layer takes almost no room, so one that evaporates slowly can pile up past a layer. A metal complex's saddle is raised as its reactants are, and any other by the mean of its two sides. There are no hydrogen bonds between unlike species, so NH3 and H2O are hindered too much. In 5678 of our rev-vdW-DF2 calculations of a fragment or a saddle in a layer of another, made after this rule was chosen, the mean rise was 0.52 eV, and 0.80 eV by this rule, whose mean error was 0.50 eV (77% of the rises' mean size). 40% of those layers were of O, CO, Cl or F, and 75% on pure metals. A full layer can jam, since a step's products need their whole size in it, which can give a false lack of growth. Growth can be very sensitive to those sizes: making one residue 7% smaller cut one cycle's a hundredfold, and giving fragments that differ only in H their own sizes, in place of one, moved some onsets by over 200 K, in several functionals alike. The model also assumes that H crowds only H, that bare metal atoms crowd only each other, that a co-reactant's own O, N, halogen, Si, B, Al or Zn species crowd only each other (but for O beside a halide or oxide precursor), and that all the rest crowd each other. In DFT's layers those groups do crowd each other. The assumption stands in for a real layer's defects and for reactions on top of it, so the groups' amounts can add up to more than a real face holds. One further run has a single group. Where a layer was calculated in two cells, and its lone fragment binds more strongly in the wider one than in the narrower, that gain is left out, as is any smaller repulsion."}, "checks_against_measurements": ["This model missed our pass mark against published processes (70% of each outcome right, and temperatures within 50 K, better than guessing their median and 75% in order). So did an earlier version, whose cases guided its changes. It ran at its own doses, on flat faces, and is fitted to no case, but wasn't built blind to any. Growth counted, self-limited or not, at any temperature that the paper tried, unless one foreign solid stayed favoured. The figures are rev-vdW-DF2's. Its new cases are too few for a pass. Of 6 processes that grew the metal, it grew it in 3, but all of those are just old cases with one more dose. In 6 that grew an oxide or a nitride, it grew no metal, but nothing else either. For 7 precursors, its temperatures of decomposition were a mean 219 K from the published ones (42% of the absolute temperature; +162 K with its sign), or 120 K (23%; +40 K) if their carbon can become graphite, against 85 K for guessing their median. Many of the published ones are only upper bounds, and one is disputed. On the old cases, which are no test of the changes, it grew the metal in 19 of the 24 that did (RPBE in 4, and rev-vdW-DF2 in 2 if every adsorbate crowds every other), and wrongly in 3 of the 11 that didn't. It was off by 78 K (16%; +58 K) in 18 lowest reported temperatures of growth, against 47 K for guessing, and by 267 K (50%; +255 K) in 8 of decomposition, or 126 K (24%; +37 K) with graphite, against 86 K. Temperatures outside 50 to 650 °C count as those ends, and without graphite 9 of the 15 precursors didn't decompose below 650 °C. Most of the processes that grew the metal burn the ligands of Ru, Rh or Ir, and none confirms the model's growth from a chloride, or of a silicide or an aluminide.", "The model also missed our pass mark on published processes for Co, Cu, Ni, Pt, W and four nitrides, with no silicide or aluminide among them. They were listed beforehand, but the model was then changed after runs on closely related cycles, and a few weren't calculated. In rev-vdW-DF2 it grew the metal in 13 of 15 that did (7 if every adsorbate crowds every other, and 4 in RPBE), though two of those were only a Cu precursor's own decomposition. The count stayed at 13 until more of nitrogen's steps were added, which made it 14, but that came after these results had been seen, so the gain is no test. It grew the metal in just 2 of 12 more that had been set aside as poorer tests. It grew a conducting nitride in 2 of 10 that did, and only from 450 °C. Of 28 that gave an oxide, another nitride or nothing, it wrongly grew the conductor in 11 (4 with that crowding), and nothing in 14. With O₂ or O₃ as the only co-reactant, all 12 processes of Co, Cu, Ni and W really gave oxides, but it gave the metal in 7. It was off by a mean 122 K (23% of the absolute temperature; +89 K with its sign) in 11 lowest reported temperatures of growth, most of all on the nitrides, against 79 K for guessing their median. In 11 temperatures of decomposition, many only bounds and none on Cu or Ni, it was off by 264 K (51%; +264 K), or 135 K (26%; +84 K) with graphite, against 66 K. Those figures count as 650 °C the 2 that didn't grow below that, and the 7 that didn't decompose (1 with graphite).", "Against the tabulated enthalpies of 26 whole reactions of 12 precursors (halides, carbonyls and RuO₄), for each molecule of precursor, the mean absolute error was 1.57 eV (47% of the mean size) in rev-vdW-DF2, 1.59 (47%) in r²SCAN+rVV10, 1.94 (57%) in optB88-vdW and 1.76 (52%) in RPBE. Every one was too far uphill in every method, so the methods' spread doesn't show this error. VASP repeated three of them in all but RPBE, and was a further 0.05 to 0.36 eV uphill (2% to 13% of the error). In rev-vdW-DF2, 93 differences between them of over 0.3 eV (5.1 on average) were 15% off, and 95% had the right sign. So rev-vdW-DF2 missed our pass mark (0.5 eV and 15%). For 3 that burn two precursors' ligands, the mean absolute error was 5.53 eV (8.9% of the mean size) in rev-vdW-DF2, 4.46 (7.1%) in r²SCAN+rVV10, 5.67 (9.1%) in optB88-vdW and 4.88 (7.8%) in RPBE. So rev-vdW-DF2 missed our pass mark (the same).", "Against 15 barriers of small molecules on Ru, Rh, Ir and NiAl, derived from measurements (three are those of functionals that match molecular beams, one of them RPBE), the mean absolute error was 0.41 eV (46% of the mean size) in rev-vdW-DF2, 0.50 (55%) in r²SCAN+rVV10, 0.35 (39%) in optB88-vdW and 0.16 (18%) in RPBE. On average rev-vdW-DF2 put the 7 from the gas 0.56 eV (77%) too low, the 5 splittings on the surface 0.29 eV (31%) too low and the 3 recombinations 0.28 eV (22%) too high. In rev-vdW-DF2, 29 differences between them of over 0.2 eV (0.87 on average) were 58% off, and 86% had the right sign. So rev-vdW-DF2 missed our pass mark (0.2 eV and 25%, with differences under 50% off and 85% right in sign). RPBE met it. Trends between faces are barely tested. No measured case had a halogen, a precursor or a large ligand, or was on Mo or a silicide.", "Against 9 binding energies of H, O and small molecules on Ru, Rh and Ir, derived from measurements, the mean absolute error was 0.33 eV (29% of the mean size) in rev-vdW-DF2, 0.49 (43%) in r²SCAN+rVV10, 0.33 (29%) in optB88-vdW and 0.29 (25%) in RPBE. In rev-vdW-DF2, all of them were too strong. RPBE's error is mostly that of NH₃ and two alkanes, which it binds too weakly or not at all. In rev-vdW-DF2, 7 differences between them of over 0.2 eV (0.61 on average) were 25% off, and 100% had the right sign. So rev-vdW-DF2 missed our pass mark (0.2 eV and 25%, with differences under 50% off and 85% right in sign). Trends between faces are barely tested. No measured case had a halogen, a precursor or a large ligand, or was on Mo or a compound."], "this_network": {"fragments": 79, "steps": {"with a saddle": 142, "with no saddle on their lowest proposed path": 1, "with an estimated top": 3, "dropped, since a fragment of theirs falls apart by itself": 1}, "layers": 11}, "how_steps_are_given": "Each functional's list is the reaction energy and the barrier (electronic, in eV), and log10 of the rate constant per second at 200, 300 and 400 °C. All are for the bare face, and count from reactants that lie apart, so crowding changes them. A rate is the constant times each reactant's coverage, and a landing's is for one site at its dose's pressure. The bonds and the prefactor are rev-vdW-DF2's, and the prefactor goes with the electronic barrier at 300 °C. The lists of fastest steps rank only scissions, chosen transfers and desorption, and not additions or most other reverse steps, which may be faster.", "cycle": {"simulation": "rev-vdW-DF2's at 650 °C", "outcome": "self-limited growth", "its last cycle's balance for each W atom, to two figures, without traces but with side reactions, which an endless supply of gas can make huge": "26 WOF4(g) + 120 CH3CH(CH3)OH(g) → W(s) + 12 WF6(g) + 1.7 WF5(g) + 0.13 WOF3(g) + 11 WO2F2(g) + 0.26 CH3C(CH2)OH(g) + 120 CH3C(CH3)O(g) + 5.9 CO(g) + 130 H2(g)", "route": "One closed route along that cycle's net flows, for one unit of W. Others run beside it, so its net reaction needn't be the balance.", "net": {"reaction": "3 WOF4(g) + 3/2 CH3CH(CH3)OH(g) → W(s) + 2 WF6(g) + 9/2 CO(g) + 6 H2(g)", "electronic energy, and free energy at 200, 300 and 400 °C with each gas at 1 bar, in eV": {"rev-vdW-DF2": [9.9, 3.56, 2.53, 1.49], "r²SCAN+rVV10": [10.65, 4.3, 3.27, 2.24], "optB88-vdW": [9.72, 3.38, 2.35, 1.31], "RPBE": [9.61, 3.27, 2.24, 1.2]}, "agreement": "The functionals agree on the sign at 300 °C, where they differ by up to 1.03 eV, or 40% of its mean size.", "by_other_methods": {"about": "Enthalpy at 298 K, partly from measurement. The gases and the solid's free atoms are in each method, in Gaussians, with rev-vdW-DF2's vibrations. The atoms condense by their elements' measured enthalpies of sublimation (CRC Handbook, 2000), and a compound forms from its elements in rev-vdW-DF2. It has no spin–orbit coupling, whose lowering of a heavy atom would put deposition further downhill. No rate or simulation uses it. Against the tabulated enthalpies of 12 reductions of gaseous halides and oxides by H₂, the mean absolute error was 0.46 eV (20% of the mean size) in ωB97M-V, 0.55 (23%) in ωB97M(2) and 0.35 (15%) in CCSD(T). So ωB97M-V missed our pass mark (0.5 eV and 15%). On the 26 reactions by which the slabs' methods were checked, the mean absolute error was 0.72 eV (21% of the mean size) in ωB97M-V, 0.85 (25%) in ωB97M(2) and 0.32 (9.4%) in CCSD(T). On the 3 that burn ligands, the mean absolute error was 1.68 eV (2.7% of the mean size) in ωB97M-V, 1.68 (2.7%) in ωB97M(2) and 0.32 (2.1%) in CCSD(T) (on the 1 that gave a value). No scored case had Rh or Ir.", "enthalpy_at_25_°C_eV": {"CCSD(T)": 7.5, "ωB97M-V": 7.02, "ωB97M(2)": 7.95}}}, "doses": [{"dose": "WOF4", "sum": "3 WOF4(g) → W(s) + 2 WF6(g) + 3 O*", "steps": [{"step": "WOF4(g) → WOF4*", "times": "3", "rev-vdW-DF2": [-2.87, 0.0, 3.7, 3.6, 3.6], "r²SCAN+rVV10": [-3.4, 0.0, 3.7, 3.6, 3.6], "optB88-vdW": [-2.9, 0.0, 3.7, 3.6, 3.6], "RPBE": [-1.44, 0.0, 3.7, 3.6, 3.6]}, {"step": "WOF4* → WF4* + O*", "times": "2", "rev-vdW-DF2": [-0.96, 0.14, 11.0, 11.2, 11.4], "r²SCAN+rVV10": [-1.1, 0.08, 11.6, 11.7, 11.8], "optB88-vdW": [-0.94, 0.15, 10.8, 11.1, 11.3], "RPBE": [-0.91, 0.2, 10.4, 10.7, 11.0], "bonds_at_the_saddle": "W–O 2.47 Å", "log10_prefactor": 12.5}, {"step": "WOF4* → WOF3* + F*", "rev-vdW-DF2": [-0.76, 0.15, 11.4, 11.7, 11.9], "r²SCAN+rVV10": [-0.8, 0.19, 11.0, 11.4, 11.6], "optB88-vdW": [-0.76, 0.14, 11.5, 11.7, 11.9], "RPBE": [-0.79, 0.07, 12.3, 12.4, 12.5], "bonds_at_the_saddle": "W–F 2.90 Å", "log10_prefactor": 13.0}, {"step": "WOF3* → WF3* + O*", "rev-vdW-DF2": [-0.46, 0.67, 5.6, 6.8, 7.7], "r²SCAN+rVV10": [-0.56, 0.66, 5.6, 6.8, 7.7], "optB88-vdW": [-0.42, 0.68, 5.4, 6.7, 7.5], "RPBE": [-0.39, 0.72, 5.0, 6.3, 7.2], "bonds_at_the_saddle": "W–O 2.79 Å", "log10_prefactor": 12.6}, {"step": "WF3* → WF2* + F*", "rev-vdW-DF2": [-0.03, 0.67, 6.2, 7.4, 8.3], "r²SCAN+rVV10": [-0.02, 0.72, 5.6, 6.9, 7.9], "optB88-vdW": [-0.03, 0.66, 6.3, 7.5, 8.4], "RPBE": [0.12, 0.59, 7.0, 8.1, 8.8], "bonds_at_the_saddle": "W–F 2.92 Å", "log10_prefactor": 13.3}, {"step": "WF2* → WF* + F*", "rev-vdW-DF2": [0.23, 0.71, 5.9, 7.2, 8.1], "r²SCAN+rVV10": [0.23, 0.79, 5.0, 6.5, 7.5], "optB88-vdW": [0.23, 0.71, 5.9, 7.2, 8.2], "RPBE": [0.08, 0.51, 8.1, 9.0, 9.7], "bonds_at_the_saddle": "W–F 2.59 Å", "log10_prefactor": 13.5}, {"step": "WF* → W* + F*", "rev-vdW-DF2": [0.62, 0.96, 2.4, 4.1, 5.4], "r²SCAN+rVV10": [0.65, 1.06, 1.3, 3.2, 4.6], "optB88-vdW": [0.61, 0.93, 2.6, 4.4, 5.6], "RPBE": [0.86, 1.13, 0.5, 2.6, 4.1], "bonds_at_the_saddle": "W–F 3.23 Å", "log10_prefactor": 12.5}, {"step": "WF4* + F* → WF5*", "times": "2", "rev-vdW-DF2": [0.54, 0.82, 2.9, 4.5, 5.5], "r²SCAN+rVV10": [0.55, 0.82, 2.9, 4.5, 5.5], "optB88-vdW": [0.55, 0.83, 2.9, 4.4, 5.5], "RPBE": [0.55, 0.9, 2.1, 3.8, 5.0], "bonds_at_the_saddle": "W–F 2.09 Å", "log10_prefactor": 11.7}, {"step": "WF5* + F* → WF6*", "times": "2", "rev-vdW-DF2": [1.99, 1.99, -7.1, -3.3, -0.6], "r²SCAN+rVV10": [2.14, 2.14, -8.7, -4.6, -1.7], "optB88-vdW": [1.86, 1.86, -5.7, -2.1, 0.4], "RPBE": [1.49, 1.49, -2.4, 0.1, 1.9], "bonds_at_the_saddle": "W–F 2.18 Å", "log10_prefactor": 14.2}, {"step": "WF6* → WF6(g)", "times": "2", "rev-vdW-DF2": [1.14, 1.14, 3.7, 5.6, 7.0], "r²SCAN+rVV10": [1.62, 1.62, -1.5, 1.4, 3.4], "optB88-vdW": [1.32, 1.32, 1.8, 4.1, 5.7], "RPBE": [0.17, 0.17, 13.0, 13.1, 13.1], "log10_prefactor": 15.7}, {"step": "W* → W(s)", "reaction_energy_eV": {"rev-vdW-DF2": -1.3, "r²SCAN+rVV10": -1.36, "optB88-vdW": -1.22, "RPBE": -1.2}}]}, {"dose": "CH3CH(CH3)OH", "sum": "3/2 CH3CH(CH3)OH(g) + 3 O* → 9/2 CO(g) + 6 H2(g)", "steps": [{"step": "CH3CH(CH3)OH(g) → CH3CH(CH3)OH*", "times": "3/2", "rev-vdW-DF2": [-1.04, 0.0, 5.0, 5.0, 4.9], "r²SCAN+rVV10": [-1.21, 0.0, 5.0, 5.0, 4.9], "optB88-vdW": [-1.09, 0.0, 5.0, 5.0, 4.9], "RPBE": [-0.25, 0.0, 3.5, 3.3, 3.1]}, {"step": "CH3CH(CH3)OH* → CH3CH(CH3)O* + H*", "times": "3/2", "rev-vdW-DF2": [-1.53, 0.29, 11.2, 11.5, 11.6], "r²SCAN+rVV10": [-1.74, 0.27, 11.4, 11.6, 11.8], "optB88-vdW": [-1.51, 0.33, 10.7, 11.1, 11.3], "RPBE": [-1.19, 0.45, 9.4, 10.0, 10.4], "bonds_at_the_saddle": "O–H 1.20 Å", "log10_prefactor": 14.0}, {"step": "CH3CH(CH3)O* → CH3C(CH3)O* + H*", "times": "3/2", "rev-vdW-DF2": [-0.12, 0.83, 5.5, 6.8, 7.7], "r²SCAN+rVV10": [-0.24, 0.82, 5.6, 6.9, 7.8], "optB88-vdW": [-0.04, 0.94, 4.4, 5.8, 6.9], "RPBE": [0.04, 0.98, 3.9, 5.5, 6.6], "bonds_at_the_saddle": "C–H 1.56 Å", "log10_prefactor": 14.1}, {"step": "CH3C(CH3)O* → CH3CCH3* + O*", "times": "3/2", "rev-vdW-DF2": [-1.27, 0.21, 11.4, 11.7, 12.0], "r²SCAN+rVV10": [-1.5, 0.21, 11.3, 11.7, 11.9], "optB88-vdW": [-1.11, 0.18, 11.6, 11.9, 12.1], "RPBE": [-1.09, 0.19, 11.6, 11.9, 12.1], "bonds_at_the_saddle": "C–O 1.98 Å", "log10_prefactor": 13.5}, {"step": "CH3CCH3* → CH3CCH2* + H*", "times": "3/2", "rev-vdW-DF2": [-1.18, 0.02, 13.0, 13.1, 13.1], "r²SCAN+rVV10": [-1.3, 0.01, 13.0, 13.1, 13.1], "optB88-vdW": [-1.15, 0.05, 13.0, 13.0, 13.0], "RPBE": [-1.17, 0.03, 13.0, 13.1, 13.1], "bonds_at_the_saddle": "C–H 1.36 Å", "log10_prefactor": 13.3}, {"step": "CH3CCH2* → CH3CCH* + H*", "times": "3/2", "rev-vdW-DF2": [-1.36, 0.06, 12.6, 12.6, 12.7], "r²SCAN+rVV10": [-1.57, 0.02, 13.0, 13.0, 13.0], "optB88-vdW": [-1.34, 0.07, 12.4, 12.5, 12.6], "RPBE": [-1.44, 0.02, 12.9, 13.0, 13.0], "bonds_at_the_saddle": "C–H 1.22 Å", "log10_prefactor": 13.1}, {"step": "CH3CCH* → CH2CCH* + H*", "times": "3/2", "rev-vdW-DF2": [0.09, 0.67, 7.0, 8.0, 8.8], "r²SCAN+rVV10": [0.03, 0.7, 6.8, 7.8, 8.6], "optB88-vdW": [0.15, 0.76, 6.1, 7.3, 8.1], "RPBE": [0.18, 0.79, 5.8, 7.1, 7.9], "bonds_at_the_saddle": "C–H 1.62 Å", "log10_prefactor": 14.0}, {"step": "CH2CCH* → CHCCH* + H*", "times": "3/2", "rev-vdW-DF2": [-0.21, 0.92, 5.0, 6.4, 7.4], "r²SCAN+rVV10": [-0.38, 0.85, 5.7, 7.0, 7.9], "optB88-vdW": [-0.09, 1.05, 3.6, 5.2, 6.4], "RPBE": [-0.09, 1.05, 3.5, 5.2, 6.4], "bonds_at_the_saddle": "C–H 1.42 Å", "log10_prefactor": 14.4}, {"step": "CHCCH* → CHC* + CH*", "times": "3/2", "rev-vdW-DF2": [-1.17, 0.38, 9.4, 10.0, 10.5], "r²SCAN+rVV10": [-1.38, 0.36, 9.6, 10.2, 10.7], "optB88-vdW": [-1.2, 0.37, 9.4, 10.1, 10.6], "RPBE": [-1.24, 0.36, 9.5, 10.2, 10.6], "bonds_at_the_saddle": "C–C 1.91 Å", "log10_prefactor": 13.4}, {"step": "CHC* → C2* + H*", "times": "3/2", "rev-vdW-DF2": [-0.15, 1.0, 3.8, 5.5, 6.7], "r²SCAN+rVV10": [-0.28, 1.04, 3.5, 5.2, 6.4], "optB88-vdW": [-0.13, 1.04, 3.5, 5.2, 6.4], "RPBE": [-0.12, 1.08, 3.0, 4.9, 6.1], "bonds_at_the_saddle": "C–H 1.61 Å", "log10_prefactor": 14.3}, {"step": "C2* → 2 C*", "times": "3/2", "rev-vdW-DF2": [0.17, 1.89, -6.3, -2.8, -0.4], "r²SCAN+rVV10": [0.07, 1.94, -6.9, -3.3, -0.8], "optB88-vdW": [0.24, 1.89, -6.3, -2.8, -0.4], "RPBE": [0.37, 1.86, -6.0, -2.6, -0.2], "bonds_at_the_saddle": "C–C 2.04 Å", "log10_prefactor": 13.8}, {"step": "CH* → C* + H*", "times": "3/2", "rev-vdW-DF2": [0.11, 1.28, 0.6, 2.8, 4.4], "r²SCAN+rVV10": [0.01, 1.27, 0.7, 2.9, 4.4], "optB88-vdW": [0.17, 1.33, 0.1, 2.3, 4.0], "RPBE": [0.25, 1.32, 0.2, 2.5, 4.1], "bonds_at_the_saddle": "C–H 1.58 Å", "log10_prefactor": 14.1}, {"step": "C* + O* → CO*", "times": "9/2", "rev-vdW-DF2": [1.85, 2.49, -13.0, -8.4, -5.2], "r²SCAN+rVV10": [2.06, 2.76, -15.9, -10.8, -7.2], "optB88-vdW": [1.81, 2.45, -12.6, -8.0, -4.9], "RPBE": [1.53, 2.36, -11.6, -7.2, -4.2], "bonds_at_the_saddle": "C–O 1.88 Å", "log10_prefactor": 13.5}, {"step": "CO* → CO(g)", "times": "9/2", "rev-vdW-DF2": [-5.1, -1.4, 1.2], "r²SCAN+rVV10": [2.33, 2.33, -8.1, -3.9, -1.0], "optB88-vdW": [1.95, 1.95, -4.0, -0.5, 1.9], "RPBE": [1.52, 1.52, 0.5, 3.2, 5.1], "log10_prefactor": 16.6}, {"step": "2 H* → H2*", "times": "6", "rev-vdW-DF2": [1.03, 1.07, 2.5, 4.6, 6.0], "r²SCAN+rVV10": [1.21, 1.23, 0.6, 3.0, 4.8], "optB88-vdW": [1.0, 1.05, 2.8, 4.7, 6.1], "RPBE": [1.01, 1.06, 2.7, 4.7, 6.1], "bonds_at_the_saddle": "H–H 1.05 Å", "log10_prefactor": 14.0}, {"step": "H2* → H2(g)", "times": "6", "rev-vdW-DF2": [0.43, 0.43, 10.3, 11.0, 11.5], "r²SCAN+rVV10": [0.58, 0.58, 8.8, 9.7, 10.4], "optB88-vdW": [0.37, 0.37, 11.0, 11.5, 11.9], "RPBE": [0.25, 0.25, 12.2, 12.6, 12.8], "log10_prefactor": 14.8}]}]}, "competing_reactions": {"fastest_steps_of_each_reactant_and_ligand": {"WOF4*": [{"step": "WOF4* → WOF3* + F*", "values": "as above"}, {"step": "WOF4* → WF4* + O*", "values": "as above"}, {"step": "WOF4* + H* → WOF3* + HF*", "note": "Its top is the highest of several saddles.", "rev-vdW-DF2": [0.85, -7.9, -4.2, -1.6], "r²SCAN+rVV10": [1.02, 2.15, -9.0, -5.0, -2.3], "optB88-vdW": [0.88, 2.11, -8.6, -4.7, -2.0], "RPBE": [0.65, 2.21, -9.6, -5.6, -2.8], "bonds_at_the_saddle": "W–F 2.18 Å, F–H 1.16 Å", "log10_prefactor": 13.8}, {"step": "WOF4* → WOF4(g)", "rev-vdW-DF2": [2.87, 2.87, -12.5, -7.3, -3.7], "r²SCAN+rVV10": [3.4, 3.4, -18.1, -12.0, -7.7], "optB88-vdW": [2.9, 2.9, -12.8, -7.6, -3.9], "RPBE": [1.44, 1.44, 2.7, 5.2, 7.0], "log10_prefactor": 17.9}], "CH3CH(CH3)OH*": [{"step": "CH3CH(CH3)OH* → CH3CH(CH3)O* + H*", "values": "as above"}, {"step": "CH3CH(CH3)OH* → CH3CH(CH3)OH(g)", "rev-vdW-DF2": [1.04, 1.04, 6.1, 7.8, 9.0], "r²SCAN+rVV10": [1.21, 1.21, 4.3, 6.3, 7.8], "optB88-vdW": [1.09, 1.09, 5.5, 7.4, 8.7], "RPBE": [0.25, 0.25, 13.0, 13.1, 13.1], "log10_prefactor": 17.0}, {"step": "CH3CH(CH3)OH* → CH3CH(CH2)OH* + H*", "rev-vdW-DF2": [-0.56, 0.68, 6.2, 7.2, 7.9], "r²SCAN+rVV10": [-0.76, 0.65, 6.4, 7.4, 8.1], "optB88-vdW": [-0.45, 0.77, 5.2, 6.4, 7.2], "RPBE": [-0.25, 0.9, 3.8, 5.2, 6.2], "bonds_at_the_saddle": "C–H 1.46 Å", "log10_prefactor": 13.1}]}, "the_precursor_alone": {"about": "One dose and purge of the precursor on the clean face at 400 °C, in rev-vdW-DF2's simulation.", "gases_given_off_less_taken_up_per_nm2": {"WOF4(g)": -49, "WF6(g)": 26, "WO2F2(g)": 18, "WF5(g)": 0.071}, "left_on_each_nm2": {"O*": 13, "F*": 0.09}, "doubt": "For its gases to leave at 400 °C, the model's crowding has to weaken their binding: WO2F2's by at least 1.2 eV. On a real face they may stay, or react in another way.", "one_of_its_routes": "WOF4(g) → 1/2 WF6(g) + 1/2 WO2F2(g)", "steps": [{"step": "WOF4(g) → WOF4*", "values": "as above"}, {"step": "WOF4* → WF4* + O*", "times": "1/2", "values": "as above"}, {"step": "WOF4* → WOF3* + F*", "times": "1/2", "values": "as above"}, {"step": "WOF3* → WOF2* + F*", "times": "1/2", "rev-vdW-DF2": [0.15, 0.78, 4.7, 6.2, 7.2], "r²SCAN+rVV10": [0.18, 0.82, 4.3, 5.8, 6.9], "optB88-vdW": [0.15, 0.77, 4.8, 6.2, 7.2], "RPBE": [0.14, 0.76, 5.0, 6.4, 7.4], "bonds_at_the_saddle": "W–F 2.53 Å", "log10_prefactor": 13.0}, {"step": "WF4* + F* → WF5*", "times": "1/2", "values": "as above"}, {"step": "WF5* + F* → WF6*", "times": "1/2", "values": "as above"}, {"step": "WF6* → WF6(g)", "times": "1/2", "values": "as above"}, {"step": "WOF2* + O* → WO2F2*", "times": "1/2", "rev-vdW-DF2": [0.53, 0.8, 4.1, 5.6, 6.6], "r²SCAN+rVV10": [0.55, 0.81, 4.0, 5.5, 6.5], "optB88-vdW": [0.56, 0.8, 4.1, 5.6, 6.6], "RPBE": [0.66, 0.78, 4.3, 5.8, 6.8], "bonds_at_the_saddle": "W–O 2.71 Å", "log10_prefactor": 12.6}, {"step": "WO2F2* → WO2F2(g)", "times": "1/2", "rev-vdW-DF2": [3.74, 3.74, -21.5, -14.7, -9.9], "r²SCAN+rVV10": [4.34, 4.34, -27.9, -20.0, -14.4], "optB88-vdW": [3.7, 3.7, -21.0, -14.3, -9.6], "RPBE": [2.24, 2.24, -5.5, -1.5, 1.3], "log10_prefactor": 18.2}]}, "by_thermodynamics": {"about": "Each reactant's most favourable overall reaction by itself or with the film, whatever its rate, among the calculated solids and this network's gases, by rev-vdW-DF2's free energy at 300 °C.", "WOF4": "none", "CH3CH(CH3)OH": {"reaction": "3.362 W(s) + CH3CH(CH3)OH(g) → 0.02128 W17O47(s) + 3 WC(s) + 4 H2(g)", "electronic energy, and free energy at 200, 300 and 400 °C with each gas at 1 bar, in eV": {"rev-vdW-DF2": [-1.14, -3.4, -3.68, -3.97], "r²SCAN+rVV10": [-0.8, -3.05, -3.33, -3.62], "optB88-vdW": [-1.2, -3.46, -3.74, -4.03], "RPBE": [0.18, -2.07, -2.36, -2.65]}, "agreement": "The functionals agree on the sign at 300 °C, where they differ by up to 1.38 eV, or 42% of its mean size."}}, "decomposition_in_the_gas": {"method": "Single points in Gaussian bases in our DFT code, on PBE0-D3(BJ) structures, for the single steps that a search with the learned potential OrbMol-v2 found likeliest. Saddles have transition-state theory's rates, and bonds that break without one a ceiling, from rejoining at every collision. The rates are for 10 Pa of the vapour in 100 Pa of N2, and are forward ones alone, so less is lost where the products rejoin. Surfaces, chains and routes of several steps aren't counted, and can be far faster. Against 5 measured rates of silanes' and aluminium alkyls' eliminations at high pressure, the rates were off by a mean factor of 18.1 in ωB97M-V, 19.8 in PBE0-D3(BJ) and 86.0 in r²SCAN-D4. As free-energy barriers, in ωB97M-V, 8 differences between them of over 0.2 eV (0.68 on average) were 29% off, and 100% had the right sign. So ωB97M-V missed our pass mark (tenfold, with differences under 50% off and 85% right in sign). No transition metal's rate was checked, nor the slowing at low pressure. These rates aren't in the simulation.", "WOF4": {"fastest_at_400_°C": "WOF4 → WOF3 + F", "log10 of a ceiling on the calculated channels' forward rate per second at 200, 300 and 400 °C": {"ωB97M-V": [-39.7, -29.6, -22.5], "PBE0-D3(BJ)": [-39.5, -29.4, -22.4], "r²SCAN-D4": [-42.5, -31.9, -24.5], "ωB97M(2)": [-40.7, -30.4, -23.2], "CCSD(T)": [-40.8, -30.5, -23.3]}}, "CH3CH(CH3)OH": {"fastest_at_400_°C": "CH3CH(CH3)OH → CH3CHCH2 + H2O", "log10 of the calculated channels' forward rate per second at 200, 300 and 400 °C": {"ωB97M-V": [-16.1, -10.9, -7.3], "PBE0-D3(BJ)": [-15.7, -10.5, -6.9], "r²SCAN-D4": [-14.0, -9.2, -5.6], "ωB97M(2)": [-16.6, -11.3, -7.6], "CCSD(T)": [-16.9, -11.6, -7.8]}}}}, "simulated_growth": {"about": "Simulated every 25 °C. Growth is the metal's atoms a nm² in the last cycle, and counts from 0.15. It's unlimited, as in chemical vapour deposition, if it's over 30 or if a dose of the precursor by itself still deposits over a quarter as much after 200 to 1,900 s of it, on the shared steps, which lack any traps or routes that this cycle's add. That deposit may then still be changing, by tenfold or more. What one reactant deposits otherwise is named at about that share, and etching is a net loss of the metal. Such rates assume an endless supply of gas. Self-limited growth needn't be saturated, since the cycle may clear the residues that stop a reactant by itself. A window is where growth is self-limited, the metal's share of the deposit is within 9 at.% of the film's, the precursor doesn't go on depositing with its residues, and no foreign solid is named. One is named only if it's favoured at the end of every dose (in unlimited growth, of the precursor's), among the elements and the incomplete set of compounds, nearly all binary, that were calculated. The face also has to hold over one atom a nm² of each of its foreign elements, even if only in whole ligands, so a solid may be favoured within a window too. Of several, the one that gains most for each of its atoms is named, though another may be more stable. All four functionals put every checked deposition from a halide, a carbonyl or RuO4 too far uphill, by about half of its enthalpy's mean size, so a lack of growth, or etching, may be false even where they agree.", "doubt": "WO2F2 leaves as fast as its vapour pressure in the model allows at 200 to 250 °C in r²SCAN+rVV10; 175 to 200 °C in optB88-vdW. That rate is an upper bound, and the pressure can be several powers of ten off, so any etching, onset or end of growth there is unsure. Up to 400 °C the film is etched as WO2F2 in only some functionals (400 °C in RPBE), so that may be their error. Near or below the simulated amounts of O*, DFT's layers rebuild the face or react, so their saturation is unsure, and a real face may go on reacting.", "rev-vdW-DF2": {"outcomes": {"50 to 175 °C": "no growth of W", "200 to 225 °C": "no growth of W, with solid C favoured", "250 °C": "no growth of W, with solid WC favoured", "275 to 625 °C": "no growth of W", "650 °C": "self-limited growth"}, "°C": [100, 150, 200, 250, 300, 350, 400], "W in a cycle": [0, 0.011, 0, 0, 0, 0, 0], "W from the precursor alone": [0, 0.013, 0.026, 0, 0, 0, 0], "still_changing_in_the_last_cycle": "175 °C", "at_400_°C_where_the_cycles_give_no_growth": {"left_on_each_nm2": {"O*": 13, "F*": 0.075}, "most_limiting_step": "F* + H* → HF*, in the dose and purge of CH3CH(CH3)OH. Its barrier on the bare face is 1.69 eV. Made ten times faster both ways, it raises the growth a few cycles later from 0.0011 to 0.0048, the most of 10 tried that pile up no residue. Over the last 20 of 200 more cycles the mean growth is 0.0063 with that haste, and 0.0011 without."}}, "r²SCAN+rVV10": {"outcomes": {"50 to 200 °C": "no growth of W", "225 to 250 °C": "no growth of W, with solid C favoured", "275 to 450 °C": "no growth of W", "475 to 500 °C": "no growth of W, with solid WO2 favoured", "525 to 650 °C": "no growth of W, with solid W17O47 favoured"}, "°C": [100, 150, 200, 250, 300, 350, 400], "W in a cycle": [0, 0, 0, 0, 0, 0, 0], "W from the precursor alone": [0, 0, 0.024, 0.0093, 0, 0, 0], "at_400_°C_where_the_cycles_give_no_growth": {"left_on_each_nm2": {"O*": 14, "F*": 0.096}}}, "optB88-vdW": {"outcomes": {"50 to 175 °C": "no growth of W", "200 to 250 °C": "no growth of W, with solid C favoured", "275 to 600 °C": "no growth of W", "625 to 650 °C": "self-limited growth"}, "°C": [100, 150, 200, 250, 300, 350, 400], "W in a cycle": [0, 0.01, 0, 0, 0, 0, 0], "W from the precursor alone": [0, 0.0091, 0.025, 0, 0, 0, 0], "still_changing_in_the_last_cycle": "175 °C", "at_400_°C_where_the_cycles_give_no_growth": {"left_on_each_nm2": {"O*": 13, "F*": 0.19}, "most_limiting_step": "CH3CH(CH3)OH* → CH3CH(CH3)O* + H*, in the dose and purge of CH3CH(CH3)OH. Its barrier on the bare face is 0.33 eV. Made ten times faster both ways, it raises the growth a few cycles later from 1.6e-06 to 2.1e-05, the most of 6 tried that pile up no residue. Over the last 20 of 200 more cycles the mean growth is 0.0008 with that haste, and -1e-06 without."}}, "RPBE": {"outcomes": {"50 to 375 °C": "no growth of W", "400 to 650 °C": "etching"}, "°C": [100, 150, 200, 250, 300, 350, 400], "W in a cycle": [0, 0.0066, 0, 0, 0, -0.025, -0.22], "W from the precursor alone": [0, 0.025, 0.019, 0, 0, -0.017, -0.23], "still_changing_in_the_last_cycle": "450 °C", "at_375_°C_where_the_cycles_give_no_growth": {"left_on_each_nm2": {"O*": 9.5}}}, "rev-vdW-DF2, if every adsorbate crowds every other": {"50 to 600 °C": "no growth of W", "625 to 650 °C": "etching"}, "rev-vdW-DF2, if a metal atom can join or leave the film with one halogen, as at a kink": {"50 to 575 °C": "no growth of W", "600 to 625 °C": "etching", "650 °C": "self-limited growth"}}, "one_simulated_cycle": {"about": "Cycle 9 of rev-vdW-DF2's simulation at 650 °C, on each nm². Only the largest amounts are given.", "doses": [{"dose": "WOF4", "gases_given_off_less_taken_up": {"WOF4(g)": -120, "WF6(g)": 59, "WO2F2(g)": 53, "WF5(g)": 8.3, "CO(g)": 8.0, "WOF3(g)": 0.62, "WF4(g)": 0.047}, "left_after_its_purge": {"O*": 11, "F*": 0.095}}, {"dose": "CH3CH(CH3)OH", "gases_given_off_less_taken_up": {"H2(g)": 620, "CH3CH(CH3)OH(g)": -590, "CH3C(CH3)O(g)": 580, "CO(g)": 20, "CH3C(CH2)OH(g)": 1.2, "HF(g)": 0.095}, "left_after_its_purge": {"C2*": 3.7, "C*": 0.61, "O*": 0.5}}]}, "simulated_window_up_to_400_°C": {"rev-vdW-DF2": "none", "r²SCAN+rVV10": "none", "optB88-vdW": "none", "RPBE": "none", "agreement": "No functional has one.", "rev-vdW-DF2, if every adsorbate crowds every other": "none", "rev-vdW-DF2, if a metal atom can join or leave the film with one halogen, as at a kink": "none", "solids_within_a_cycle": "At 650 °C rev-vdW-DF2 favours solid WC after CH3CH(CH3)OH, by 0.23 eV an atom. The model keeps such atoms on top, for another dose to remove, so a real film may be less pure, or that solid."}}